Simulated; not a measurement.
{"material": "amorphous Sn₅₈In₃₁Ge₁₁ oxide", "nominal_atomic_percent": {"Ge": 3.87, "In": 10.9, "O": 64.85, "Sn": 20.39}, "how_its_cells_were_made": "The learned potential PET-MAD-S 1.6 cooled 6 melts of about 100 atoms (starting temperature 3500 to 4100 K) at 77 to 91 K/ps, with its pressure corrected to DFT's, to 45% of their starting temperature, and then to 300 K in a few ps. VASP, in r²SCAN+rVV10 without spin, then relaxed each glass's atoms and volume at 0 K. Springs kept the hot anions from pairing. So fast a quench leaves more disorder than a real glass has, and the composition may really crystallise or unmix.", "cell": "Number 3 of 6. One cell's values scatter about the glass's.", "atoms_in_the_cell": {"Ge": 4, "In": 10, "O": 65, "Sn": 21}, "structure": {"method": "A learned potential's quench, last relaxed in r²SCAN+rVV10 by our DFT code.", "cubic_cell_side_angstrom": 10.832, "positions_angstrom": {"Ge": [[10.59, 1.28, 8.48], [10.76, 3.19, 6.17], [7.93, 2.17, 10.05], [4.49, 8.22, 10.79]], "In": [[0.59, 1.19, 3.43], [5.79, 9.22, 6.15], [8.45, 6.99, 6.4], [6.55, 4.21, 7.1], [5.52, 1.29, 4.3], [8.25, 1.19, 5.7], [0.01, 7.82, 9.62], [1.3, 4.59, 8.3], [8.29, 9.06, 3.82], [8.62, 4.05, 4.17]], "O": [[1.97, 7.27, 5.91], [10.83, 5.08, 6.34], [4.72, 3.44, 8.32], [9.62, 9.43, 2.04], [5.34, 5.65, 2.82], [7.27, 8.36, 7.45], [3.12, 0.57, 8.15], [10.78, 7.19, 0.86], [0.84, 1.28, 9.93], [0.99, 9.41, 0.04], [6.54, 2.19, 6.53], [1.86, 3.41, 6.6], [5.89, 10.52, 7.76], [7.36, 1.69, 0.86], [6.75, 9.95, 10.47], [9.93, 5.79, 3.75], [4.53, 3.06, 3.69], [10.19, 1.54, 1.74], [7.27, 5.33, 5.29], [1.48, 7.31, 3.2], [8.03, 4.56, 2.21], [0.31, 4.45, 1.55], [6.29, 1.4, 9.54], [7.95, 5.61, 7.81], [7.26, 10.17, 2.23], [1.69, 9.95, 3.06], [10.46, 3.14, 8.16], [7.5, 3.5, 9.01], [6.79, 10.61, 4.91], [8.08, 7.26, 2.16], [8.87, 10.49, 6.98], [4.03, 7.54, 3.77], [8.9, 0.91, 9.17], [1.83, 1.88, 1.76], [4.82, 0.84, 2.29], [4.31, 2.26, 0.14], [10.76, 5.7, 9.37], [2.04, 8.48, 8.65], [5.57, 5.12, 10.63], [3.2, 7.43, 0.88], [2.43, 4.98, 4.03], [3.96, 10.02, 10.73], [6.84, 7.88, 4.78], [3.32, 4.46, 1.34], [3.07, 5.59, 8.66], [0.32, 1.36, 6.66], [2.0, 3.6, 10.01], [4.14, 1.78, 6.09], [10.73, 3.07, 4.36], [9.7, 8.23, 5.12], [9.43, 3.18, 10.56], [9.48, 0.28, 4.12], [8.37, 5.92, 0.01], [7.51, 2.17, 3.76], [2.28, 1.69, 4.51], [3.82, 10.04, 5.42], [0.34, 10.36, 8.34], [4.73, 4.81, 5.86], [1.26, 9.91, 5.66], [5.98, 7.79, 0.84], [8.93, 3.13, 6.11], [4.74, 7.43, 6.38], [4.74, 7.87, 9.13], [10.17, 7.72, 7.64], [8.94, 8.81, 9.92]], "Sn": [[3.3, 6.14, 2.44], [9.66, 5.73, 1.68], [3.3, 3.54, 5.23], [5.14, 1.53, 7.88], [9.0, 4.8, 9.28], [7.95, 8.78, 0.83], [6.67, 5.81, 1.27], [0.8, 6.01, 4.75], [8.45, 0.98, 2.43], [0.53, 2.82, 0.49], [2.42, 0.65, 6.22], [2.57, 8.72, 4.51], [3.95, 4.15, 10.07], [0.66, 8.75, 1.86], [10.49, 9.36, 6.65], [3.63, 2.54, 2.0], [7.69, 9.88, 8.63], [3.38, 7.31, 7.78], [5.54, 6.34, 4.74], [2.1, 10.35, 9.56], [5.55, 0.58, 0.42]]}}, "density": {"method": "The volume that VASP's r²SCAN+rVV10 gave after the learned potential's quench.", "known_error": "It was 4% from the measured density (root mean square) in 45 oxide glasses and dense films.", "g_per_cm3": 6.5}, "thermal_conductivity": {"method": "Calculated by the harmonic theory of Allen and Feldman, in r²SCAN+rVV10 without spin, by our plane-wave PAW DFT code. That relaxed the cell's atoms again at its volume, to 0.003 eV/Å, and found its force constants by perturbation theory, at 500 eV and Γ. They were interpolated to 4×4×4 wavevectors, with the long-ranged forces of the Born charges. A mode's diffusivity sums its couplings to the others by the heat flux, and we gave that sum's delta function a Gaussian's standard deviation of 1.1 meV, which is four spacings of the lower half of the modes. The modes have Bose–Einstein statistics, and the structure is frozen at every temperature. Anharmonicity, the long free paths of sound waves, any electrons' heat and a film's interfaces are left out.", "known_error": "It usually reads low, and it failed its check on films. For about 55 bulk oxide glasses at room temperature, it gave a median 0.8 of the measured value, and 0.65 to 1.1 for eight in ten. About a quarter of those were measured as diffusivities, which we multiplied by our own heat capacities. For 19 oxide and nitride films the median was 0.8 too, but that range was 0.5 to 1.6, and it predicted the changes between one laboratory's films no better than assuming none. In–Zn and In–Ga–Zn oxides read 0.45 to 0.75, and no oxide of Hf or Zr could be checked. Other temperatures are nearly unchecked, and the cold values can be much lower still, as Si₃N₄'s was at 100 K.", "at_300_k_w_per_m_k": 0.796, "along_x_y_and_z_at_300_k_w_per_m_k": [0.783, 0.812, 0.793], "by_temperature_w_per_m_k": {"100 K": 0.429, "150 K": 0.572, "200 K": 0.673, "250 K": 0.745, "300 K": 0.796, "400 K": 0.859, "500 K": 0.894, "600 K": 0.915}}, "dielectric_response": {"method": "Perturbation theory in r²SCAN+rVV10 by our DFT code, on a shifted 2×2×2 mesh, with the ions' part from the harmonic modes at Γ. One soft mode can dominate that part in a cell.", "known_error": "These weren't themselves checked against measurements. In 356 oxide cells both constants were a median 2% above those of a method in VASP, whose static constant erred by about 25% against measured oxides. That one was 1.6 to 1.8 times too high for five of nine films with much La or Zr, and only 0.4 to 0.6 of the four highest measured constants, those of Nb₂O₅, SrTa₂O₆, LaLuO₃ and a bismuth borate.", "electronic_dielectric_constant": 4.25, "static_dielectric_constant": 14.9, "mean_born_charges_e": {"Ge": 3.67, "In": 3.39, "O": -2.08, "Sn": 4.12}}, "run_times": ["r²SCAN+rVV10 relaxation, perturbation theory with a field and Allen–Feldman sums in our DFT code (100 atoms): 615 s on 16 vCPUs (AMD EPYC)."]}